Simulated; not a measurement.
{"formula": "Mg5Zn", "space_group": "P4/mmm", "property": "electric field gradients and quadrupole couplings", "method": {"name": "r²SCAN", "program": "dft", "known_error": "In our tests on 74 crystals, 83 quadrupole couplings of various elements lay typically 10% from the measured ones, and within 25% four times in five, though small ones can be far off."}, "caution": "Some of these results are doubtful; see the notes after them.", "structure": {"cell": {"a": 3.18, "c": 12.398}, "sites": [["Mg", "1a", 0, 0, 0], ["Mg", "2g", 0, 0, 0.3603], ["Mg", "2h", 0.5, 0.5, 0.1789], ["Zn", "1d", 0.5, 0.5, 0.5]], "relaxed_in": "r²SCAN", "starting_structure": "a calculated one from the Alexandria database"}, "values": {"sites": null}, "ground_state": {"method": "r²SCAN", "program": "dft", "energy_above_hull_meV_per_atom": 32, "magnetic_order": "none"}, "notes_on_the_results": {"notes": ["The gradients are for atoms at rest. Vzz is the tensor's principal value of largest size, in 10²¹ V/m², and η its asymmetry. C_Q is the size of eQVzz/h, for ⁶⁷Zn, which has spin 5/2 and Q = +122 mb (Stone, IAEA, INDC(NDS)-0833, 2021). A site's number counts its element's sites in the structure's order. None is given as a value, since a gradient at Zn didn't settle.", "The gradient at Zn didn't settle, since its Vzz of about +0.18 changes by 0.05 on a coarser mesh of k-points.", "Vzz at other sites: Mg1 +0.13, Mg2 +0.20, Mg3 +0.11.", "At another element's site that isn't called unsure, a coarser mesh of k-points may change the gradient by up to a quarter, or by 0.04 × 10²¹ V/m² where it is small."]}, "run_times": {"this_property": ["r²SCAN single point with electric field gradients (6 atoms, 3,240 k-points): 8 s on 16 vCPUs (AMD EPYC).", "r²SCAN single point with electric field gradients (6 atoms, 1,536 k-points): 15 s on 4 vCPUs (AMD EPYC).", "Together these used 3.1 vCPU-minutes."]}}